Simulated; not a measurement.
{"formula": "BaNb2N4", "space_group": "Cc", "property": "surface energy and band edges", "of": {"face": "(0 1 0)", "termination": "N, with Nb at 1.18 Å beneath it as cut"}, "method": {"name": "r²SCAN on a slab, with HSE06 for the band edges that are marked so", "program": "dft", "known_error": "In our tests on ten faces, ionisation energies were on average 0.4 eV off in HSE06 and 0.8 in r²SCAN, and up to 1.1 and 1.7 too low (MgO), and seven faces' affinities 0.3 and 0.4 eV off on average, and up to 0.9 and 1.2; the surface energy is untested."}, "notes": ["The band edges are the crystal's own, and leave out the face's states in the gap.", "The cut isn't flat, but goes round some atoms.", "The slab is bare and stoichiometric. A learned potential (PET-OMat) chose its cut and starting positions, from which r²SCAN relaxed it, with its middle held. A reconstruction may have been missed.", "The remaining notes are on the crystal's structure and ground state.", "The gap in r²SCAN is typically 20 to 30% too narrow, by our tests."], "caution": "Some of these results are doubtful; see the notes after them.", "values": {"surface_energy_J_per_m2": 1.53, "ionisation_energy_eV": 4.73, "electron_affinity_eV": 2.22, "ionisation_energy_hse06_eV": 5.14, "electron_affinity_hse06_eV": 1.97, "gap_at_face_eV": 2.0, "empty_surface_states_below_conduction_bottom_eV": 0.51, "tensile_surface_stress_averaged_over_directions_N_per_m": 0.2, "outer_atoms_move_out_from_slab_middle_A": {"N": -0.45}}, "structure": {"cell": {"a": 8.488, "b": 13.974, "c": 6.138, "beta": 131.95}, "sites": [["Ba", "4a", 0, 0.1119, 0], ["Nb", "4a", 0.0862, 0.434, 0.7218], ["Nb", "4a", 0.2708, 0.2239, 0.7625], ["N", "4a", 0.0292, 0.2394, 0.3504], ["N", "4a", 0.197, 0.4816, 0.5495], ["N", "4a", 0.2236, 0.3169, 0.9425], ["N", "4a", 0.2859, 0.0954, 0.912]], "relaxed_in": "r²SCAN", "starting_structure": "a calculated one from the Alexandria database", "slab": {"atoms": 42, "thickness_A": 21.0, "surface_cell": {"a": 6.14, "b": 6.33, "gamma": 94.2}}}, "ground_state": {"method": "r²SCAN", "program": "dft", "energy_above_hull_meV_per_atom": 39, "magnetic_order": "none"}, "notes_on_the_results": {"notes": ["Relaxing moves N atoms by up to 1.0 Å, so the values are of a face that has rearranged, and may no longer end as it was cut.", "The cut breaks 5.2 Ba–N (3.08 Å) and 5.2 Nb–N (1.94 Å) bonds per nm², besides 5.2 Ba–N (3.53 Å) contacts, for the two new faces together.", "Another cut of this face, which the learned potential puts about as low or lower, wasn't calculated to the end or failed a check.", "The remaining notes are on the crystal's structure and ground state.", "The crystal lies 39 meV per atom above another structure of this formula, one from the Materials Project in space group Pa-3."]}, "run_times": {"this_property": ["The learned potential PET-OMat, first guess at the structure, which DFT may not use (14 atoms): 9 s on 4 vCPUs (Intel Xeon).", "The learned potential PET-OMat, screening and relaxations of candidate slabs, 5 runs (at most 128 atoms): from 89 s (1 face) to 6.8 min (12 faces) on 16 vCPUs, summing to 15 min.", "r²SCAN single point, 19 runs: from 8 s (28 atoms, 16 k-points, cell with vacuum) to 3.4 min (28 atoms, 432 k-points) on 16 vCPUs, summing to 24 min.", "r²SCAN single point, 6 runs: from 9 s (28 atoms, 4 k-points, cell with vacuum) to 15 s (14 atoms, 63 k-points) on 4 vCPUs (AMD EPYC), summing to 73 s.", "r²SCAN relaxation in a fixed cell, 2 runs (9 k-points, cell with vacuum): 20 s (28 atoms, 6 steps) and 37 s (42 atoms, 7 steps) on 16 vCPUs (Intel Xeon).", "r²SCAN single point with band energies (42 atoms, 16 k-points, bands at 20 k-points, cell with vacuum): 30 s on 16 vCPUs (AMD EPYC).", "r²SCAN single point with band energies, 2 runs (14 atoms, bands at 1 k-point): 7 s (45 k-points) and 7 s (36 k-points) on 4 vCPUs (AMD EPYC).", "HSE06 single point with band energies (14 atoms, 45 k-points, bands at 2 k-points): 28 s on 16 vCPUs (Intel Xeon).", "HSE06 single point (28 atoms, 4 k-points, cell with vacuum): 13 s on 16 vCPUs (AMD EPYC).", "Together these used 11 vCPU-hours.", "These runs were for 7 cuts of its faces together."]}}